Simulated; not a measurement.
{"formula": "C7H6N4", "space_group": "P2_1/c", "property": "refractive index and optical absorption", "method": {"name": "r²SCAN+rVV10 by independent particles, moved to HSE06's gap, without excitons, local fields, phonons or spin–orbit coupling", "program": "dft", "known_error": "In our tests on three crystals of molecules or rare-gas atoms the refractive index was 6 to 9% too high, partly because their relaxed cells are denser than the measured ones."}, "notes": ["Local fields, which are strong in a molecule or a molecular ion, would lower the index most along its bonds, and can halve the birefringence.", "The onsets rest on HSE06's gap, which is too narrow in such crystals, and leave out excitons, which lower a real edge and so take back much of that error, or reverse it. In our two tests, that gap lay 0.3 and 0.4 eV above the measured edge of absorption.", "Coordinates of k are in the reciprocal axes of the conventional cell.", "The remaining notes are on the crystal's structure and ground state.", "In a crystal of molecules, the gap in r²SCAN+rVV10 was typically 35 to 45% narrower than by G₀W₀ in our tests."], "values": {"refractive_index_at_long_wavelengths": 1.81, "electronic_permittivity": 3.29, "refractive_index_at_589_nm": 1.87, "refractive_index_at_589_nm_by_polarisation": {"at 35° from a": 1.58, "along b": 1.92, "at 24° from c": 2.07}, "birefringence_at_long_wavelengths": 0.435, "birefringence_at_589_nm": 0.491, "abbe_number": 20, "onset_of_direct_absorption_at_1_per_μm_eV": 4.19, "onset_above_band_gap_eV": 0.01, "onset_of_direct_absorption_at_10_per_μm_eV": 4.27, "direct_absorption_at_589_nm_per_μm": 0, "efficiency_of_an_ideal_solar_cell_0.5_μm_thick_by_direct_absorption_percent": 0.0}, "structure": {"cell": {"a": 4.091, "b": 10.828, "c": 14.987, "beta": 100.5}, "sites": [["C", "4e", 0.0054, 0.2035, 0.4647], ["C", "4e", 0.0397, 0.6847, 0.3704], ["C", "4e", 0.1149, 0.1241, 0.0669], ["C", "4e", 0.1501, 0.6416, 0.9735], ["C", "4e", 0.1372, 0.1792, 0.9844], ["C", "4e", 0.1712, 0.6982, 0.8916], ["C", "4e", 0.4328, 0.6768, 0.7534], ["H", "4e", 0.0263, 0.1582, 0.4014], ["H", "4e", 0.058, 0.6405, 0.3067], ["H", "4e", 0.2212, 0.0335, 0.0835], ["H", "4e", 0.2575, 0.5512, 0.9892], ["H", "4e", 0.2587, 0.1315, 0.9358], ["H", "4e", 0.401, 0.7295, 0.2287], ["N", "4e", 0.3347, 0.6356, 0.829], ["N", "4e", 0.4246, 0.5161, 0.8402], ["N", "4e", 0.419, 0.0859, 0.782], ["N", "4e", 0.4289, 0.512, 0.2263]], "relaxed_in": "r²SCAN+rVV10", "starting_structure": "a measured one from the Crystallography Open Database"}, "ground_state": {"method": "r²SCAN+rVV10", "program": "dft", "energy_above_hull_meV_per_atom": 297, "magnetic_order": "none"}, "notes_on_the_results": {"notes": ["Every transition is moved up by 0.77 eV, which makes the least direct gap 4.18 eV, as in HSE06. That is also its band gap.", "The transition across r²SCAN+rVV10's least direct gap, at the zone-boundary point k = (0.5, 0, 0), is forbidden or nearly so: its Kane energy 2|p|²/m is under 0.01 eV. The first transition at that point whose mean Kane energy is 1 eV or more lies 0.08 eV higher. But absorption is strong just above that gap, so the transition across the least direct gap doesn't describe the edge.", "Some polarisation reaches 1 per μm at 4.18 eV, and at 4.44 eV all of them do, a spread of 0.26 eV. The first polarisation lies at 37° from a and the last at 48° from a, 86° apart.", "Up to 11 eV, the mean ε₂, smoothed by 0.1 eV, has 5 peaks, of which the lowest in energy and the most prominent are 2.5 at 4.4 eV, 3.5 at 5.3 eV, 4.4 at 6.4 eV and 1.7 at 8.5 eV.", "The remaining notes are on the crystal's structure and ground state.", "Its volume ends 8% smaller than in the measured structure from which it began. The calculation leaves out thermal and zero-point expansion."]}, "run_times": {"this_property": ["HSE06 single point with band energies (68 atoms, 10 k-points, bands at 6 k-points): 53 s on 32 vCPUs (Intel Xeon).", "r²SCAN+rVV10 single point with independent-particle optics (68 atoms, 36 k-points, 18-point k-mesh for the optics, 269 bands, k·p interpolation between the k-points): 26 s on 16 vCPUs (AMD EPYC).", "r²SCAN+rVV10 single point with independent-particle optics (68 atoms, 36 k-points, 1 k-point for the optics, 94 empty bands): 21 s on 16 vCPUs (AMD EPYC).", "Together these used 41 vCPU-minutes."]}}